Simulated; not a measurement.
{"formula": "CoSn2", "space_group": "I4/mcm", "property": "thermal expansion", "method": {"name": "the quasi-harmonic approximation to first order (Grüneisen's relation), by finite displacements in r²SCAN", "program": "The DFT code for the forces and stresses, with our own scripts for the phonons and their sums", "known_error": "In our test of r²SCAN on 24 metals, mostly elements, the mean coefficient near 300 K was typically 10% from the measured one, and nine in ten were within 27%, while along an axis r²SCAN and PBEsol differed by up to 7 × 10⁻⁶/K in seven metals, and by 17 in a layered one."}, "notes": ["The phonons are frozen waves at 3 special wavevectors, in supercells of up to 24 atoms, with the crystal pulled and pushed by up to 0.8%.", "The modes and the stiffness are kept as at 0 K, so above 300 K a real crystal's coefficient usually rises further than these do.", "The full quasi-harmonic approximation, which lets the crystal soften as it swells, is no surer than the first order. Here the full approximation takes each frequency as a straight line in the strain. In our test on seven cubic crystals, a fifth to a third of its rise over the first-order value came from that simplification.", "In our test, a finer set of wavevectors typically moved the Grüneisen parameter of a group of modes by under 0.1, but by up to 0.4, and its mean frequency by up to 6%.", "The listed modes are at the volume of 0 K, and their Grüneisen parameters are for pressure from all sides. A single mode's is less sure than a group's, above all at a low frequency.", "In a metal the axes are much less sure than their mean.", "Left out are defects, melting and other changes of phase, and any anharmonicity beyond the modes' shift with strain.", "The spins are held in their order of 0 K at every temperature, so the change of volume as that order is lost, as in Invar, is left out too, as is their heat capacity.", "Heat's excitation of an ion's low-lying d or f levels isn't calculated, so where such levels are unequally filled the axes can be far off.", "In our test of r²SCAN on magnetic metals, the mean coefficient was 1% too high for Fe, 18% too high for Co, 19% too low for Ni (against values from memory), and 2.4 times the measured one for Cr, which is near its Néel point.", "A mean coefficient is over the directions, and at one temperature unless a range is named. The bulk moduli are Reuss's bound. Those at 0 and 300 K are the static lattice's at those temperatures' volumes, so they have only the softening that comes from swelling. The modes are grouped by frequency, and their Grüneisen parameters are weighted by heat capacity. Those, the thermal pressures and any compliances are at the volume of 0 K with zero-point motion, and the mean coefficient is the thermal pressure over three times the modulus there.", "Wavevectors q are in the reciprocal axes of the conventional cell.", "The values leave out spin–orbit coupling.", "The remaining notes are on the crystal's structure and ground state.", "A real form can lie above another if it is made at high pressure or temperature. DFT can also misrank two forms, as r²SCAN puts rutile above anatase, and hcp Co above bcc.", "r²SCAN puts the magnetic metals Cr, Fe and Co too low in energy beside many of their compounds, so one that has been made can seem unstable, most of all where that element is among its competing phases. r²SCAN puts grey tin, the reference for Sn, about 0.1 eV per atom too far below white tin, the metal (against the real difference in Mehl et al., arXiv:2010.07168). So a metal's formation energy can be about 0.1 eV too high for each Sn atom, as our fit to measured intermetallics also finds, with a wide scatter. That changes its energy above the hull only where elemental Sn is a competing phase.", "r²SCAN can give a metal moments that are too large, or that the real one lacks, and can choose the wrong order."], "caution": "Some of these results are doubtful; see the notes after them.", "values": {"mean_linear_expansion_at_300_K_1e-6_per_K": 16.9, "expansion_by_axis_at_300_K_1e-6_per_K": {"a": 17.5, "b": 17.5, "c": 15.8}, "thermal_pressure_by_axis_at_300_K_MPa_per_K": {"a": 5.3, "b": 5.3, "c": 4.6}, "compliances_at_0_K_per_TPa": {"S11 + S12": 4.34, "S13": -1.22, "S33": 6.24}, "mean_linear_expansion_by_temperature_1e-6_per_K": {"100 K": 12.9, "200 K": 16.1, "300 K": 16.9, "400 K": 17.2, "500 K": 17.4, "700 K": 17.5, "1000 K": 17.7, "1300 K": null}, "mean_linear_expansion_from_300_to_1000_K_1e-6_per_K": 17.4, "fully_quasi_harmonic_expansion_at_300_K_1e-6_per_K": 19.4, "electrons_part_of_expansion_1e-6_per_K": 0.1, "mean_gruneisen_parameter_at_300_K": 2.28, "mean_frequency_by_third_of_the_modes_cm-1": {"lowest": 86, "middle": 129, "highest": 174}, "gruneisen_parameter_by_third_of_the_modes": {"lowest": 2.1, "middle": 2.2, "highest": 2.6}, "part_of_mean_expansion_by_third_of_the_modes_1e-6_per_K": {"lowest": 5.2, "middle": 5.4, "highest": 6.2}, "thermal_pressure_at_300_K_MPa_per_K": 5.0, "zero_point_swelling_percent_of_volume": 0.49, "volume_at_300_K_Å3_per_atom": 18.44, "density_at_300_K_g_per_cm3": 8.89, "static_bulk_modulus_GPa": 102, "bulk_modulus_at_0_K_GPa": 100, "bulk_modulus_at_300_K_GPa": 93, "heat_capacity_at_constant_pressure_at_300_K_J_per_K_mol_atoms": 25.2, "specific_heat_at_300_K_J_per_g_K": 0.255, "electrons_part_of_heat_capacity_J_per_K_mol_atoms": 0.2, "calculated_wavevectors": [{"at": "q = (0, 0, 1/2)", "percent_of_zone": 25.0, "modes_as_cm-1_and_gruneisen_parameter": [[52, 2.5], [52, 2.5], [97, 2.0], [97, 2.1], [97, 2.1], [104, 3.6], [105, 2.3], [129, 1.4], [129, 1.4], [134, 2.2], [137, 2.0], [149, 3.0], [149, 3.0], [171, 2.75], [171, 2.75], [179, 1.97], [184, 2.42], [190, 2.18]]}, {"at": "q = (1/2, 0, 0)", "percent_of_zone": 50.0, "modes_as_cm-1_and_gruneisen_parameter": [[53, 2.0], [66, 2.0], [87, 2.2], [100, 1.6], [105, 2.0], [111, 2.8], [112, 2.4], [118, 2.0], [121, 1.8], [126, 2.7], [128, 2.5], [143, 2.0], [146, 2.4], [154, 3.2], [162, 2.3], [178, 2.56], [192, 2.56], [218, 2.45]]}, {"at": "q = (1/2, 1/2, 1/2)", "percent_of_zone": 25.0, "modes_as_cm-1_and_gruneisen_parameter": [[75, 1.7], [75, 1.7], [97, 2.1], [97, 2.1], [99, 1.9], [99, 1.9], [104, 2.2], [104, 2.2], [146, 2.0], [146, 2.0], [148, 2.3], [148, 2.3], [158, 3.1], [158, 3.1], [176, 2.32], [176, 2.32], [183, 2.43], [183, 2.43]]}]}, "measured": ["Measured: volume 18.42 Å³/atom (diffraction)."], "structure": {"cell": {"a": 6.32, "c": 5.452}, "sites": [["Co", "4a", 0, 0, 0.25], ["Sn", "8h", 0.1671, 0.6671, 0]], "relaxed_in": "r²SCAN", "starting_structure": "a measured one from the Crystallography Open Database"}, "ground_state": {"method": "r²SCAN", "program": "dft", "energy_above_hull_meV_per_atom": 112, "magnetic_order": "antiferromagnetic"}, "notes_on_the_results": {"notes": ["The wavevectors were chosen by the learned potential PET-OMat, which gives 15.2 × 10⁻⁶/K for the mean coefficient at 300 K, on a structure that the potential relaxed and DFT didn't. In our tests such a set typically missed a denser one's mean coefficient by 1%, and one time in ten by 4%, and an axis by three times as much.", "By 1300 K its length along an axis has changed by over 1.7%, beyond which this first-order theory isn't trusted. At face value, and if the crystal stays solid, its mean coefficient is 17.8 × 10⁻⁶/K at 1300 K, which isn't counted as a result.", "No mode at these wavevectors has a negative Grüneisen parameter.", "In DFT the crystal has no imaginary mode at the wavevectors that were calculated for these numbers, near the volume that zero-point motion gives it. The electrons are smeared by 0.25 eV, which can hide an instability that comes from states near the Fermi level. The crystal is stable throughout the zone in the learned potential PET-OMat, on a structure that the potential relaxed and DFT didn't.", "A separate calculation of its harmonic spectrum, by frozen waves, found no imaginary mode at its own wavevectors.", "The remaining notes are on the crystal's structure and ground state.", "Another structure of this formula, one built by analogy with a form of IrSn₂, in space group Fm-3m, lies 55 meV per atom below the crystal."]}, "run_times": {"this_property": ["The learned potential PET-OMat, relaxation, and quasi-harmonic phonons in supercells (6-atom unit cell): 1.9 min on 4 vCPUs (AMD EPYC).", "r²SCAN single point (12 atoms, 384 k-points, spin-polarised): 16 s on 16 vCPUs (AMD EPYC).", "r²SCAN single point, 39 runs (spin-polarised): from 11 s (12 atoms, 384 k-points) to 2.8 min (24 atoms, 64 k-points) on 16 vCPUs (AMD EPYC), summing to 60 min.", "Together these used 16 vCPU-hours."]}}